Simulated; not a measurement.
{"formula": "(NH4)2SiF6", "space_group": "P6_3mc", "property": "refractive index and optical absorption", "method": {"name": "r²SCAN+rVV10 by independent particles, moved to HSE06's gap, without excitons, local fields, phonons or spin–orbit coupling", "program": "dft", "known_error": "In our tests on three crystals of molecules or rare-gas atoms the refractive index was 6 to 9% too high, partly because their relaxed cells are denser than the measured ones."}, "notes": ["The onsets rest on HSE06's gap, which is too narrow in such crystals, and leave out excitons, which lower a real edge and so take back much of that error, or reverse it. In our two tests, that gap lay 0.3 and 0.4 eV above the measured edge of absorption.", "The remaining notes are on the crystal's structure and ground state.", "In a crystal of molecules, the gap in r²SCAN+rVV10 was typically 35 to 45% narrower than by G₀W₀ in our tests."], "values": {"refractive_index_at_long_wavelengths": 1.42, "electronic_permittivity": 2.0, "refractive_index_at_589_nm": 1.42, "birefringence_at_long_wavelengths": 0.0, "birefringence_at_589_nm": 0.0, "abbe_number": 130, "onset_of_direct_absorption_at_1_per_μm_eV": 9.99, "onset_above_band_gap_eV": 0.57, "onset_of_direct_absorption_at_10_per_μm_eV": 10.36, "direct_absorption_at_589_nm_per_μm": 0, "efficiency_of_an_ideal_solar_cell_0.5_μm_thick_by_direct_absorption_percent": 0.0}, "measured": ["Measured on (NH4)2SiF6 (cryptohalite, cubic, Fm-3m): refractive index 1.3682 (at 656.3 nm).", "Measured on (NH4)2SiF6 (cryptohalite, cubic, Fm-3m): refractive index 1.3696 (at 589 nm).", "Measured on (NH4)2SiF6 (cryptohalite, Fm-3m): refractive index 1.369 (at 589 nm)."], "structure": {"cell": {"a": 5.723, "c": 9.148}, "sites": [["N", "2a", 0, 0, 0], ["N", "2b", "1/3", "2/3", 0.2238], ["H", "2a", 0, 0, 0.3884], ["H", "2b", "1/3", "2/3", 0.3352], ["H", "6c", 0.0974, 0.9026, 0.5366], ["H", "6c", 0.4302, 0.5698, 0.1862], ["Si", "2b", "1/3", "2/3", 0.8499], ["F", "6c", 0.1931, 0.8069, 0.7424], ["F", "6c", 0.4734, 0.5266, 0.9563]], "relaxed_in": "r²SCAN+rVV10", "starting_structure": "a measured one from the Crystallography Open Database"}, "ground_state": {"method": "r²SCAN+rVV10", "program": "dft", "energy_above_hull_meV_per_atom": 0, "magnetic_order": "none"}, "notes_on_the_results": {"notes": ["Every transition is moved up by 1.58 eV, which makes the least direct gap 9.42 eV, as in HSE06. That is also its band gap.", "The transition across r²SCAN+rVV10's least direct gap, at Γ, is forbidden or nearly so: its Kane energy 2|p|²/m is under 0.01 eV. The first transition at that point whose mean Kane energy is 1 eV or more lies 0.60 eV higher.", "Direct absorption that is under 1 per μm, but can still matter in a thick piece, begins at the least direct gap of 9.42 eV.", "The polarisations' onsets lie close together: their spread, from where one reaches 1 per μm to where all do, is 0.04 eV.", "Up to 16 eV, the mean ε₂, smoothed by 0.1 eV, has peaks of 1.3 at 14.8 eV and 1.7 at 15.6 eV.", "The remaining notes are on the crystal's structure and ground state.", "Its volume ends 10% smaller than in the measured structure from which it began. The calculation leaves out thermal and zero-point expansion."]}, "run_times": {"this_property": ["HSE06 single point with band energies (34 atoms, 32 k-points, bands at 2 k-points): 23 s on 16 vCPUs (AMD EPYC).", "r²SCAN+rVV10 single point with independent-particle optics (34 atoms, 75 k-points, 147 bands, k·p interpolation between the k-points): 66 s on 4 vCPUs (AMD EPYC).", "r²SCAN+rVV10 single point with independent-particle optics (34 atoms, 75 k-points, 1 k-point for the optics, 61 empty bands): 30 s on 4 vCPUs (AMD EPYC).", "Together these used 13 vCPU-minutes."]}}